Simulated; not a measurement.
{"formula": "CsSmP4O12", "space_group": "P2_1/c", "property": "orbital make-up of the electronic states", "method": {"name": "r²SCAN, with Löwdin's projections of the states", "program": "our DFT code", "known_error": "In our tests on 61 crystals, our DFT code and VASP agreed within 0.05 eV on a centre and 1 point on a share nine times in ten, but another choice of orbitals often changes a share by 10 to 60% of itself, and typically moves a centre by 0.1 eV, or by 0.3 for an early metal's d and 0.7 for a metal's p."}, "notes": ["Our DFT code projects the states on free atoms' orbitals, made orthogonal by Löwdin's method, and our own script averages over energy, so counts and shares are approximate.", "A shell's centre is the mean energy of the middle 80% of its filled states, over all its element's atoms, and its marks are the means around their 10% and 90% points. Its count includes its share of the bonds, so a formally empty shell has one too.", "What a shell has below the lowest energy that is counted, as in the 2s bands of N, O and F, is left out, so its count can be short.", "Energies are from the valence-band top, and states are counted down to −12 eV, or −17 for Cs 5p. A shell may have gaps between its marks, so its centre is a mean and needn't be a level. Weight in a distant band can pull a mark far out, and the centre too.", "The shares of the highest filled and the lowest empty state are means over any states that are degenerate with them. Those within 0.3 eV can differ, since a flatter band nearby can outweigh that state.", "The empty d shell of Cs isn't projected on, so the other atoms' shares take in part of that weight.", "The d shell of Sm is wide enough to take in part of the neighbours' states, so its weight in the filled states can be too high.", "These states are calculated without spin–orbit coupling, which would split Cs 5p.", "The remaining notes are on the crystal's structure and ground state.", "Sm is calculated as trivalent, with its 4f electrons held in the core, so their moment and levels are left out. Its PAW file is pslibrary's, regenerated with an added f projector that was set by agreement with VASP.", "Sm's empty 4f level may really lie below the conduction band, and narrow the gap.", "The gap in r²SCAN is usually too narrow, unless a real 4f level lies inside it."], "caution": "Some of these results are doubtful; see the notes after them.", "values": {"filled_shells": {"Cs 5p": {"electrons_per_atom": 6.0, "centre_eV": -5.4, "lower_mark_eV": -5.9, "upper_mark_eV": -4.1}, "Sm 5d": {"electrons_per_atom": 1.1, "centre_eV": -3.41, "lower_mark_eV": -5.7, "upper_mark_eV": -0.9}, "P 3p": {"electrons_per_atom": 1.1, "centre_eV": -5.38, "lower_mark_eV": -9.8, "upper_mark_eV": -1.7}, "O 2p": {"electrons_per_atom": 5.0, "centre_eV": -2.61, "lower_mark_eV": -6.8, "upper_mark_eV": -0.4}}, "shares_within_0.3_eV_of_the_valence_band_top_percent": {"O 2p": 97, "P 3p": 1, "Sm 5d": 1, "the rest": 2}, "shares_within_0.3_eV_of_the_conduction_band_bottom_percent": {"Sm 5d": 26, "O 2p": 5, "P 3p": 3, "the rest": 67}, "shares_of_the_highest_filled_state_percent": {"O 2p": 97, "P 3p": 1, "the rest": 2}, "shares_of_the_lowest_empty_state_percent": {"Sm 5d": 12, "O 2p": 3, "P 3p": 2, "the rest": 83}}, "structure": {"cell": {"a": 10.403, "b": 8.998, "c": 12.971, "beta": 123.85}, "sites": [["Cs", "4e", 0.2232, 0.0639, 0.0407], ["Sm", "4e", 0.3168, 0.7266, 0.8187], ["P", "4e", 0.0313, 0.0283, 0.2858], ["P", "4e", 0.1993, 0.6058, 0.0263], ["P", "4e", 0.3265, 0.1743, 0.3665], ["P", "4e", 0.3867, 0.0933, 0.7419], ["O", "4e", 0.0431, 0.5423, 0.905], ["O", "4e", 0.0768, 0.5824, 0.7258], ["O", "4e", 0.1244, 0.5966, 0.2939], ["O", "4e", 0.1598, 0.1579, 0.3469], ["O", "4e", 0.1616, 0.7081, 0.0961], ["O", "4e", 0.2669, 0.0491, 0.5997], ["O", "4e", 0.2788, 0.2068, 0.7575], ["O", "4e", 0.2991, 0.6627, 0.9863], ["O", "4e", 0.3712, 0.0337, 0.3342], ["O", "4e", 0.4232, 0.5381, 0.3234], ["O", "4e", 0.4296, 0.2453, 0.4898], ["O", "4e", 0.4832, 0.6784, 0.7462]], "relaxed_in": "r²SCAN", "starting_structure": "a calculated one from the Materials Project"}, "ground_state": {"method": "r²SCAN", "program": "our DFT code", "energy_above_hull_meV_per_atom": 0, "magnetic_order_without_4f_moments": "none"}, "notes_on_the_results": {"notes": ["The highest energy at which Cs 5p holds most of the states is −5.50 eV, with no empty range between that and the next filled states.", "The rest of the states lies in shells that aren't named, such as most elements' outer s, or in no orbital, as between the atoms. At the conduction-band bottom it is so large that the named shells are a poor description. Most metals' empty p shells aren't projected on, so their neighbours' counts and shares take in part of that weight."]}, "run_times": {"this_property": ["Our DFT code, r²SCAN single point with density of states (72 atoms, 3×3×3 k-mesh, 252-point k-mesh for the density of states): 6.4 min on 16 vCPUs (AMD EPYC)."]}}